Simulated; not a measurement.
{"step": "COOH* → CO2* + H*", "face": "Pt(111)", "about": "Part of a network of reactions for the thermal atomic layer deposition of Pt on itself. The slab was cut from the crystal at rev-vdW-DF2's lattice (a = 3.954 Å), and is 6.8 Å thick, with its lowest 50% of atoms held. In rev-vdW-DF2's tests of this slab with Cl, CO and an adatom, a finer k-mesh than the energies' moved an energy of adsorption by up to 0.02 eV (1.5%), a wider cell (where the site was the same) by 0.03 eV (1.7%), and more held layers by 0.04 eV (2.7%), where the percentages are of those energies' mean size.", "method": "Plane-wave PAW DFT in our DFT code. rev-vdW-DF2 made the structures and vibrations, from starts that learned potentials proposed, and r²SCAN+rVV10, optB88-vdW and RPBE are single points on those structures. optB88-vdW is close kin to rev-vdW-DF2, so their agreement shows little, and RPBE has no dispersion, so it binds large fragments too weakly. A star marks what is adsorbed. Each fragment is alone in its cell on a clean face, where a film that grows is crowded and rough. Energies are electronic, with no zero-point energy unless they say so. The slab is Pt76, with its lowest 38 atoms held, in a cell of 1.29 nm² by 22.5 Å, with a dipole correction. Its k-mesh is 2×2 shifted for structures and 3×3 shifted for energies, which are extrapolated from a Gaussian smearing of 0.2 eV. Each energy had a search for lower electronic states. rev-vdW-DF2's also tested for a magnet, and the other methods have spin only where it found one. Wavenumbers are with the slab held still, so by the reduced mass the stretch of a bond to one of its atoms is too low, by up to about half where that atom is much the lighter. Reactants and products are each at their lowest found, and apart, from runs that aren't among those timed here. Atoms count as bonded within 1.22 times the sum of their covalent radii plus 0.1 Å, and hollows of different stacking aren't told apart.", "search": "The learned potential PET-MAD began 18 scans and 40 guesses with the bonds half made, and refined the lowest, which it also tried at 24 other places. Another learned potential climbed from 32 copies of the lowest tops. DFT tried 2 of the lowest paths, and a lower one may exist. Moves between sites and conformers are taken to be faster than the step. One calculator jumped between all these structures, which is the likely cause of any warning on its trajectory's energy.", "known_errors": ["Against 15 barriers of small molecules on Ru, Rh, Ir and NiAl, derived from measurements (three are those of functionals that match molecular beams, one of them RPBE), the mean absolute error was 0.41 eV (46% of the mean size) in rev-vdW-DF2, 0.50 (55%) in r²SCAN+rVV10, 0.35 (39%) in optB88-vdW and 0.16 (18%) in RPBE. On average rev-vdW-DF2 put the 7 from the gas 0.56 eV (77%) too low, the 5 splittings on the surface 0.29 eV (31%) too low and the 3 recombinations 0.28 eV (22%) too high. In rev-vdW-DF2, 29 differences between them of over 0.2 eV (0.87 on average) were 58% off, and 86% had the right sign. So rev-vdW-DF2 missed our pass mark (0.2 eV and 25%, with differences under 50% off and 85% right in sign). RPBE met it. Trends between faces are barely tested. No measured case had a halogen, a precursor or a large ligand, or was on Mo or a silicide.", "A random 162 steps were searched again on PET-MAD alone, about three times as hard and from another seed. In rev-vdW-DF2 its top was over 0.1 eV lower (about 14% of a typical barrier) in 24, and that much higher in 11. Only 10 of the lower ones were converged saddles that lead to the products, and those were at most 0.5 eV lower.", "As a test of the program alone, VASP made r²SCAN+rVV10 single points on the same structures for 1099 steps of smaller fragments without spin. Its barriers differed from our DFT code's by a mean 0.004 eV (0.6% of their mean size), and by at most 0.03."], "outcome": "The top is a saddle that was converged on DFT's forces, with a negative curvature along its mode. DFT relaxations from its two sides gave the structures before and after it. Those could stop at 0.05 eV/Å, so either may be a shelf and no true minimum.", "top_above_the_reactants_eV": {"rev-vdW-DF2": 0.76, "r²SCAN+rVV10": 0.9, "optB88-vdW": 0.71, "RPBE": 0.63, "range": "0.27 eV, 36% of their mean size (0.19 eV without RPBE)"}, "reaction_energy_eV": {"rev-vdW-DF2": 0.0, "r²SCAN+rVV10": 0.09, "optB88-vdW": -0.04, "RPBE": -0.4, "range": "0.49 eV, 370% of their mean size (0.13 eV without RPBE)", "signs": "differ"}, "rates": {"about": "By transition-state theory, at kT/h over the highest in free energy of the top and the two sides, with no tunnelling, diffusion or count of equivalent paths. Where two fragments meet, a constant is per site, and is to be multiplied by both coverages. The adsorbate's atoms vibrate harmonically on a rigid slab, with imaginary modes and those under 50 cm⁻¹ raised to that, which understates the entropy of what is loosely bound.", "°C": [200, 300, 400], "forward": {"rev-vdW-DF2_zero_point_change_to_the_top_eV": -0.2, "rev-vdW-DF2_prefactor_over_the_top_at_300_°C_per_s": "3.4e+13", "log10_rate_constant_per_s": {"rev-vdW-DF2": [7.5, 8.6, 9.4], "r²SCAN+rVV10": [5.9, 7.3, 8.3], "optB88-vdW": [8.0, 9.1, 9.8], "RPBE": [8.9, 9.8, 10.4], "range": [3.0, 2.5, 2.1], "range_without_RPBE": [2.1, 1.8, 1.5]}}, "backward": {"rev-vdW-DF2_zero_point_change_to_the_top_eV": -0.02, "rev-vdW-DF2_prefactor_over_the_top_at_300_°C_per_s": "2.4e+11", "log10_rate_constant_per_s": {"rev-vdW-DF2": [3.6, 5.0, 5.9], "r²SCAN+rVV10": [3.0, 4.5, 5.5], "optB88-vdW": [3.7, 5.0, 6.0], "RPBE": [0.7, 2.5, 3.8], "range": [3.0, 2.5, 2.2], "range_without_RPBE": [0.7, 0.5, 0.5]}}}, "in_rev-vdW-DF2": {"apart": {"COOH*": "O to 1 Pt; C to 1 Pt", "H*": "H to 3 Pt", "CO2*": "no bond to the slab"}, "along_the_path": {"before": {"eV_against_the_top_on_the_structures_mesh": -0.72, "parting_O3–H4_Å": 0.99, "bonded": "C to 1 Pt"}, "top": {"eV_against_the_top_on_the_structures_mesh": 0.0, "parting_O3–H4_Å": 1.54, "bonded": "C to 1 Pt; H to 1 Pt"}, "after": {"eV_against_the_top_on_the_structures_mesh": -0.75, "parting_O3–H4_Å": 3.42, "bonded": "H to 1 Pt"}}, "at_the_top": {"bonds_to_the_slab_Å": {"C2–Pt(s)": [2.2], "H4–Pt(s)": [1.63]}, "own_bonds_Å": {"O1–C2": 1.21, "C2–O3": 1.24}, "bader_charge_e": -0.06, "bader_charges_e": {"O1": -1.05, "C2": 1.77, "O3": -1.04, "H4": 0.25}, "work_function_eV": {"clean": 5.95, "with_it": 6.3}, "d_band_centre_of_the_bonded_atoms_when_clean_eV": -2.18, "largest_move_of_a_slab_atom_Å": 0.15, "wavenumbers_cm-1": "470i 47 63 96 199 442 558 577 614 1107 1457 1838", "structure_Å": "O1 0.00 0.00 2.75; C2 -0.92 -0.67 2.35; O3 -1.85 -1.36 2.78; H4 -2.68 -1.96 1.63; Pt(s) -0.88 -0.64 0.15; Pt(s) -3.13 -2.30 0.10"}}, "run_times": ["a search for a fragment's poses with the learned potential PET-MAD (80 atoms): 508 s on 16 vCPUs (AMD EPYC).", "a search for a step's saddles with the learned potential PET-MAD (80 atoms): 1,270 s on 16 vCPUs (AMD EPYC).", "rev-vdW-DF2 search for a saddle and its ends in our DFT code, with the learned potential PET-MAD choosing the steps (80 atoms): 782 s on 16 vCPUs (Intel Xeon).", "rev-vdW-DF2 relaxation of a slab in our DFT code (76 atoms): 85 s on 16 vCPUs (Intel Xeon).", "rev-vdW-DF2 single point on a slab in our DFT code, with a search for lower electronic states, 3 runs (76 to 80 atoms): 46 to 877 s each on 16 vCPUs (AMD EPYC, Intel Xeon).", "r²SCAN+rVV10 single point on a slab in our DFT code, with a search for lower electronic states, 2 runs (76 to 80 atoms): 208 to 244 s each on 16 vCPUs (AMD EPYC).", "optB88-vdW single point on a slab in our DFT code, with a search for lower electronic states, 2 runs (76 to 80 atoms): 71 to 270 s each on 16 vCPUs (AMD EPYC, Intel Xeon).", "RPBE single point on a slab in our DFT code, with a search for lower electronic states, 2 runs (76 to 80 atoms): 58 to 78 s each on 16 vCPUs (AMD EPYC).", "searches for saddles and their ends with a learned potential, and not DFT (80 atoms): 11 s on one shared H100.", "rev-vdW-DF2 force constants of an adsorbate by finite differences in our DFT code (80 atoms): 1,510 s on 16 vCPUs (Intel Xeon)."]}